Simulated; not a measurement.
{"formula": "Ba5Al", "space_group": "P4/mmm", "property": "orbital make-up of the electronic states", "method": {"name": "r²SCAN, with Löwdin's projections of the states", "program": "our DFT code", "known_error": "In our tests on 61 crystals, our DFT code and VASP agreed within 0.05 eV on a centre and 1 point on a share nine times in ten, but another choice of orbitals often changes a share by 10 to 60% of itself, and typically moves a centre by 0.1 eV, or by 0.3 for an early metal's d and 0.7 for a metal's p."}, "notes": ["Our DFT code projects the states on free atoms' orbitals, made orthogonal by Löwdin's method, and our own script averages over energy, so counts and shares are approximate.", "A shell's centre is the mean energy of the middle 80% of its filled states, over all its element's atoms, and its marks are the means around their 10% and 90% points. Its count includes its share of the bonds, so a formally empty shell has one too.", "Energies are from the Fermi level, and states are counted down to −17 eV. A shell may have gaps between its marks, so its centre is a mean and needn't be a level. Weight in a distant band can pull a mark far out, and the centre too.", "Densities of states are of both spins, and are converged to about 5%, except beside narrow peaks and in dips. Those at the Fermi level are averaged over about 0.1 eV, so beside a steep edge they take in its tail.", "The rest of the states lies in shells that aren't named, such as most elements' outer s, or in no orbital, as between the atoms. Most metals' empty p shells aren't projected on, so their neighbours' counts and shares take in part of that weight.", "The empty d shell of Ba is projected on for the shares, and not for the counts.", "The d shell of Ba is wide enough to take in part of the neighbours' states, so its weight at the Fermi level can be too high.", "These states are calculated without spin–orbit coupling, which would split Ba 5p."], "caution": "The crystal's structure or ground state is in some doubt; see the notes after the results.", "structure": {"cell": {"a": 4.232, "c": 18.908}, "sites": [["Ba", "1a", 0, 0, 0], ["Ba", "2g", 0, 0, 0.3964], ["Ba", "2h", 0.5, 0.5, 0.195], ["Al", "1d", 0.5, 0.5, 0.5]], "relaxed_in": "r²SCAN", "starting_structure": "a calculated one from the Alexandria database"}, "values": {"filled_shells": {"Ba 5p": {"electrons_per_atom": 6.0, "centre_eV": -14.66, "lower_mark_eV": -15.1, "upper_mark_eV": -14.1}, "Al 3p": {"electrons_per_atom": 2.9, "centre_eV": -0.94, "lower_mark_eV": -3.8, "upper_mark_eV": -0.3}}, "states_at_the_fermi_level_per_eV_per_atom": 0.48, "mean_states_per_eV_per_atom_in_ranges_from_the_fermi_level": {"−1.5 to 0 eV": 1.04, "−0.3 to 0 eV": 0.44, "0 to 0.3 eV": 0.94, "0 to 1.5 eV": 1.7}, "shares_at_the_fermi_level_percent": {"Ba 5d": 65, "Al 3p": 23, "the rest": 12}, "states_at_the_fermi_level_per_eV_per_atom_of_its_element": {"Ba 5d": 0.37, "Al 3p": 0.66}}, "ground_state": {"method": "r²SCAN", "program": "our DFT code", "energy_above_hull_meV_per_atom": 28, "magnetic_order": "antiferromagnetic"}, "notes_on_the_results": {"notes": ["Within 1.5 eV of the Fermi level the density of states, per eV and atom and averaged over about 0.1 eV, is highest (2.46) at +1.40 eV. Within 1.5 eV of the Fermi level it is lowest (0.39) at −0.10 eV.", "The remaining notes are on the crystal's structure and ground state.", "DFT often gives a metal weak moments that the real one lacks, so this one's may not be real."]}, "run_times": {"this_property": ["Our DFT code, r²SCAN single point with density of states, 6 runs (12 atoms, 768-point k-mesh for the density of states, spin-polarised): from 3.9 min to 8.6 min (both of those: 507 k-points) on 16 vCPUs (AMD EPYC), summing to 35 min.", "Of these, the runs added for the analysis of the shells (methods run: r²SCAN) used 4.4 vCPU-hours.", "Of these, the runs added for the analysis of the Fermi level (methods run: r²SCAN) used 4.8 vCPU-hours.", "A calculation may also rest on runs that weren't added for it."]}}